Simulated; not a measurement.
{"formula": "Ba2SrTeO6", "space_group": "C2/m", "property": "relaxed structure and formation energy", "method": {"name": "r²SCAN", "program": "our DFT code", "known_error": "On oxides and halides in our tests, it missed measured formation enthalpies by 0.07 eV per atom and volumes by 1% on average. Its competing phases and elements may have used any of our builds. Put on one zero, their energies agreed within 0.13 meV per atom in nine of ten, but about one magnetic run in fifty ended in another state."}, "notes": ["A learned potential took the relaxation's first steps, and DFT finished it. No distortion of lower symmetry was looked for, except any that an order of spins or orbitals brings, so the crystal may be unstable against one.", "The values with spin–orbit coupling rest on a further run, with no atom moved. All the others leave it out.", "The hull is built from a list of measured and predicted phases of these elements, in the same method. Most of those were relaxed by a learned potential and then loosely by DFT, which in a few left the potential's cell as it was.", "A label such as O1 counts that element's sites, in the structure's order.", "The formation energy is relative to bcc Ba, fcc Sr (ferromagnetic in r²SCAN, unlike the real metal; the moments lower that metal by about 8 meV per Sr atom), trigonal Te and O₂ molecules.", "The gap in r²SCAN is typically 20 to 30% too narrow, by our tests."], "structure": {"cell": {"a": 10.499, "b": 6.054, "c": 6.127, "beta": 125.22}, "sites": [["Ba", "4i", 0.2482, 0, 0.7448], ["Sr", "2a", 0, 0, 0], ["Te", "2d", 0, 0.5, 0.5], ["O", "4i", 0.2786, 0, 0.2214], ["O", "8j", 0.0307, 0.2746, 0.3108]], "relaxed_in": "r²SCAN", "before_relaxation": {"source": "a calculated one from the Open Quantum Materials Database", "space_group": "C2/m", "cell": {"a": 10.476, "b": 6.037, "c": 6.142, "beta": 125.13}, "sites": [["Ba", "4i", 0.2474, 0, 0.7434], ["Sr", "2a", 0, 0, 0], ["Te", "2d", 0, 0.5, 0.5], ["O", "4i", 0.2778, 0, 0.2134], ["O", "8j", 0.0355, 0.2722, 0.3154]]}}, "values": {"formation_energy_eV_per_atom": -2.562, "energy_above_hull_meV_per_atom": 0, "cohesive_energy_eV_per_atom": 5.08, "band_gap_eV": 4.25, "gap_is_direct": false, "least_direct_gap_eV": 4.33, "density_g_per_cm3": 6.12, "volume_Å3_per_atom": 15.91, "magnetic_order": "none", "formation_energy_with_spin_orbit_eV_per_atom": -2.555, "band_gap_with_spin_orbit_eV": 4.26, "least_direct_gap_with_spin_orbit_eV": 4.34, "dimensions_of_bonding": 3, "is_polar": false, "nearest_neighbours_Å": {"Te–O": 1.93, "Sr–O": 2.41, "Ba–O": 2.75}, "neighbours": {"Ba": "11 O at 2.75 to 3.29 Å [1 more O at 3.40 Å]", "Sr": "6 O at 2.41 Å [SrO₆ octahedron]", "Te": "6 O at 1.93 Å [TeO₆ octahedron]", "O1": "1 Te at 1.93 Å, 1 Sr at 2.41 Å and 3 Ba (1 at 2.75 and 2 at 3.06 Å)", "O2": "1 Te at 1.93 Å, 1 Sr at 2.41 Å and 4 Ba at 2.84 to 3.29 Å"}, "shortest_distances_of_other_pairs_Å": {"Ba–Sr": 3.72}, "lowest_mixture_of_other_formulas": [{"formula": "Ba3TeO6", "space_group": "P-1", "share_of_atoms": 0.667, "formation_energy_eV_per_atom": -2.497, "structure_is_by_analogy": true}, {"formula": "Sr3TeO6", "space_group": "P-1", "share_of_atoms": 0.333, "formation_energy_eV_per_atom": -2.558, "structure_is_from": "the Materials Project"}], "energy_above_that_mixture_meV_per_atom": -45}, "repeats": [{"of": "relaxation and ground state", "report": ["VASP relaxed Ba₂SrTeO₆ again in r²SCAN, from our DFT code's structure but with its own starting spins, with VASP's own PAW files and energies of the elements. Our DFT code's values are in brackets.", "It has space group C2/m, with a = 10.495 Å (10.499 Å), b = 6.052 Å (6.054 Å), c = 6.121 Å (6.127 Å), β = 125.24° (125.22°), and no atom shifted by more than 0.011 Å within the cell.", "Formation energy: −2.581 eV per atom (−2.562).", "Volume: 15.88 Å³ per atom (15.91).", "Gap: 4.28 eV (4.25)."], "run_times": {"this_calculation": ["The learned potential PET-OMat, finite-difference Hessian to precondition DFT's relaxation (10 atoms): 8 s on 4 vCPUs (AMD EPYC)."]}}], "notes_on_the_results": {"notes": ["Through its 11 O, Ba shares faces with 4 Ba, 3 Sr and 3 Te, edges with 2 Ba, 1 Sr and 1 Te, and corners with 10 Ba. Through its 6 O, Sr shares faces with 6 Ba, edges with 2 Ba, and corners with 6 Te. Through its 6 O, Te shares faces with 6 Ba, edges with 2 Ba, and corners with 6 Sr.", "Another structure of this formula, one from the Materials Project in space group R-3, is level with the crystal, and has nearly the same volume.", "No moments survive from a start with parallel spins.", "The band gap is indirect, from the zone-boundary point k = (0.5, 0.5, −0.5) to Γ. The least direct gap lies at Γ. Here k is in the reciprocal axes of the conventional cell."]}, "run_times": {"relaxation_and_ground_state": ["The learned potential PET-MAD, first guess at the structure, which DFT may not use (10 atoms): 16 s on 4 vCPUs (AMD EPYC).", "Our DFT code, r²SCAN single point, 3 runs (10 atoms): from 6 s (48 k-points) to 13 s (6×6×6 k-mesh) on 4 vCPUs (AMD EPYC), summing to 30 s.", "Our DFT code, r²SCAN relaxation (10 atoms, 4×4×4 k-mesh, 5 steps): 16 s on 4 vCPUs (AMD EPYC).", "Our DFT code, r²SCAN single point with band energies (10 atoms, 4×4×4 k-mesh, bands at 134 k-points): 8 s on 16 vCPUs (AMD EPYC).", "Our DFT code, r²SCAN single point with band energies (10 atoms, 4×4×4 k-mesh, bands at 38 k-points): 10 s on 4 vCPUs (AMD EPYC).", "Our DFT code, r²SCAN+SOC single point with band energies (10 atoms, 48 k-points, bands at 9 k-points): 9 s on 16 vCPUs (AMD EPYC).", "Together these used 9.3 vCPU-minutes."]}}